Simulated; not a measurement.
{"formula": "Ag2TeSeS2", "space_group": "Cc", "property": "surface energy and band edges", "of": {"face": "(1 1 0)", "terminations": ["half a plane of Ag, with S at 0.42 Å beneath it as cut", "half a plane of Ag, with Se at 0.48 Å beneath it as cut"]}, "method": {"name": "r²SCAN+rVV10 on a slab", "program": "dft"}, "notes": ["The cut leaves half of one plane on each side, and a face that ends in a whole plane can have very different values.", "The cut breaks 4.9 Ag–S (2.49 to 2.67 Å) and 4.9 Ag–Se (2.61 to 2.78 Å) bonds per nm², for the two new faces together.", "The slab's two sides differ, so its energy and stress are their means, and any pair of numbers is in the order of the terminations.", "The slab is bare and stoichiometric. A learned potential (PET-OMat) chose its cut.", "The values leave out spin–orbit coupling.", "The remaining notes are on the crystal's structure and ground state.", "r²SCAN+rVV10 puts Cu's and Ag's filled d levels too high, so such a compound's gap is typically 0.6 to 1.1 eV too narrow, and can close."], "caution": "Some of these results are doubtful; see the notes after them.", "structure": {"cell": {"a": 6.914, "b": 11.698, "c": 7.615, "beta": 113.77}, "sites": [["Ag", "4a", 0, 0.0663, 0], ["Ag", "4a", 0.0066, 0.2803, 0.4953], ["Te", "4a", 0.0223, 0.4003, 0.9991], ["Se", "4a", 0.2694, 0.116, 0.6681], ["S", "4a", 0.2272, 0.2358, 0.1386], ["S", "4a", 0.2601, 0.4576, 0.698]], "relaxed_in": "r²SCAN+rVV10", "starting_structure": "a calculated one from the Open Quantum Materials Database", "slab": {"atoms": 96, "thickness_A": 22.3, "surface_cell": {"a": 7.62, "b": 13.59, "gamma": 78.2}}}, "values": {"mean_surface_energy_J_per_m2": null, "ionisation_energy_eV": null, "electron_affinity_eV": null}, "ground_state": {"method": "r²SCAN+rVV10", "program": "dft", "energy_above_hull_meV_per_atom": 4, "magnetic_order": "none"}, "notes_on_the_results": {"notes": ["As cut, the slab has an electric field inside, from a polar cut or from charge that passes between its sides, and it wasn't relaxed. Another termination of this face needn't have one. Such a field tilts a slab's levels, and makes its energy depend on its thickness. So its figures are unreliable, and none is given as a value."], "on_the_method": {"known_error": "None applies, since it gives no value."}}, "run_times": {"this_property": ["The learned potential PET-OMat, first guess at the structure, which DFT may not use (12 atoms): 11 s on 4 vCPUs (Intel Xeon).", "The learned potential PET-OMat, screening and relaxations of candidate slabs, 5 runs (at most 128 atoms): from 63 s (1 face) to 6.3 min (15 faces) on 16 vCPUs (AMD EPYC), summing to 13 min.", "r²SCAN+rVV10 single point, 27 runs: from 13 s (36 atoms, 9 k-points, cell with vacuum) to 7.7 min (120 atoms, 24 k-points, cell with vacuum) on 16 vCPUs (AMD EPYC), summing to 39 min.", "r²SCAN+rVV10 single point, 9 runs: from 16 s (12 atoms, 36 k-points) to 41 s (24 atoms, 9 k-points, cell with vacuum) on 4 vCPUs, summing to 4.3 min.", "r²SCAN+rVV10 relaxation in a fixed cell, 6 runs (cell with vacuum): from 30 s (36 atoms, 9 k-points, 7 steps) to 3.0 min (72 atoms, 6 k-points, 7 steps) on 16 vCPUs (AMD EPYC), summing to 6.1 min.", "r²SCAN+rVV10 single point with band energies, 3 runs (cell with vacuum): from 39 s (36 atoms, 9 k-points, bands at 20 k-points) to 2.8 min (72 atoms, 6 k-points, bands at 17 k-points) on 16 vCPUs (AMD EPYC), summing to 4.4 min.", "r²SCAN+rVV10 single point with band energies, 2 runs (12 atoms, bands at 1 k-point): 12 s (3×3×3 k-mesh) and 21 s (63 k-points) on 4 vCPUs (Intel Xeon).", "HSE06 single point with band energies (12 atoms, 63 k-points, bands at 4 k-points): 42 s on 16 vCPUs (AMD EPYC).", "HSE06 single point, 3 runs (cell with vacuum): from 37 s (24 atoms, 4 k-points) to 81 s (48 atoms, 2 k-points) on 16 vCPUs (AMD EPYC), summing to 2.6 min.", "Together these used 18 vCPU-hours.", "These runs were for 10 cuts of its faces together."]}}